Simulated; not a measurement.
{"formula": "CsI", "space_group": "Pm-3m", "property": "the optical frequencies, with the atoms that move in each", "method": {"name": "lattice dynamics at Γ, starting from the crystal as relaxed in PBE+D3", "program": "our DFT code", "run_in": "PBE+D3", "as_run": ["Our DFT code calculated the vibrations at Γ by perturbation theory in PBE+D3, for the relaxed crystal."], "in_general": "The harmonic frequencies at the zone centre of the primitive cell are calculated in the ground state's own method and magnetic order, for a metal or an insulator. They leave out the longitudinal shift, anharmonicity and the rest of the zone, so they can't show that a crystal is stable. Against 15 or more crystals' measurements, r²SCAN's and HSE06's highest frequency was typically 2 or 3% off, more if soft. Our DFT code gives the force constants, or VASP the forces on displaced atoms, from which our own scripts take them. The scripts impose the crystal's symmetry and the acoustic sum rule, and find the modes."}, "notes": ["Our DFT code calculated the vibrations at Γ by perturbation theory in PBE+D3, for the relaxed crystal."], "values": {"lowest_optical_vibration_at_Γ_in_cm⁻¹": 58, "highest_vibration_at_Γ_without_the_longitudinal_shift_in_cm⁻¹": 58}, "structure": {"cell": {"a": 4.561}, "sites": [["Cs", "1a", 0, 0, 0], ["I", "1b", 0.5, 0.5, 0.5]], "relaxed_in": "PBE+D3", "starting_structure": "a measured one from the Crystallography Open Database"}, "notes_on_the_results": {"notes": ["Optical vibrations at Γ in cm⁻¹: 58 (×3). Its kinetic energy is 51% I and 49% Cs. In a polar crystal these are the transverse frequencies.", "Each element's frequency in cm⁻¹, if one of its atoms moved in every primitive cell, all in step, with the other atoms held, as a root mean square over sites and directions: Cs 40 and I 41. The root mean square of all the frequencies at Γ, with the three acoustic ones as zero, is 41 cm⁻¹."]}, "run_times": {"this_calculation": ["Our DFT code, PBE+D3 DFPT Γ-point phonons with their ground state (2 atoms, 5×5×5 k-mesh): 7 s on 4 vCPUs (AMD EPYC)."]}}